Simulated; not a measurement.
{"material": "amorphous Zr₀.₇La₀.₃O₁.₁₃N₀.₄₈ on 4H-SiC", "family": "amorphous insulators on GaN and silicon carbide", "design": {"channel": "4H-SiC", "host": "Zr", "guest": "La", "share": 0.3, "nitrogen": 0.3}, "what": "one periodic stack of amorphous Zr₀.₇La₀.₃O₁.₁₃N₀.₄₈ and 4H-SiC(0001), with two interfaces", "formula": "La11Zr26C120H24N21O49Si120", "method": "Quenched from the melt with the learned potential PET-MAD, and partly relaxed in r²SCAN with the channel's inner planes held. The barriers use this stack's line-up, HSE06 edges for the channel, and dielectric-dependent PBE0 edges for the vibrating glass. The channel is two mirrored halves, whose backs are capped with hydrogen and face each other across a gap.", "check_against_measurements": {"summary": "Barriers for holes were compared with 18 photoemission values from three groups, mostly of simple oxides on GaN. A change of insulator within one group's values was 0.63 eV off, against 1.03 eV for predicting no change, but among the metal oxides alone it was hardly better than predicting no change. Barriers for electrons failed the same check (1.6 eV off, no better than no change), and oxynitrides, the interface's own dipole and the other properties are unchecked.", "properties": {"barrier for holes": {"bar": "missed, with an error in a change of 0.63 eV, where 0.5 was allowed and predicting no change gives 1.03", "least_change_taken_as_resolved": "0.65 eV"}}, "failed": {"barrier for electrons": "an error in a change of 1.63 eV, against a bar of 0.50 and 1.60 for predicting no change"}}, "known_limit": "Against 12 measured cases on GaN and SiC, ten of this method's conduction edges were within about 0.8 eV, as often high as low. MgO's was about 3 eV too low, and that of an oxide of Al and Ti 1.5 eV too high. So a change in the barrier for electrons between insulators was no better than predicting none.", "caveats": ["By our own rule, a cell is partly crystallised if its cations' strongest Bragg peak is over half a perfect crystal's. Glassy ones have 0.15 to 0.4 of it, and some lie between.", "The hybrid's gaps of these glasses can miss those of real films by about 2 eV either way. Silica's is 9.9 eV against a measured 8.9 (Afanas'ev and Stesmans, 2000), and MgO's barriers on GaN are 2.3 eV for holes and 0.1 for electrons, against a measured 1.2 and 2.8 (Supardan and colleagues, 2019)."], "quench_ps": 13.8, "partly_crystallised": false, "strongest_bragg_peak_of_the_cations": 0.279, "barriers_ev": {"electrons": -0.289, "holes": 1.032}, "r2scan_gap_at_one_k_point_ev": 1.918, "largest_force_left_ev_angstrom": 0.091, "structure_from_learned_potential": {"lattice_angstrom": [[9.228, 5.328, 0.0], [-9.228, 5.328, 0.0], [0.0, 0.0, 45.638]], "sites_fractional": [["Si", 0.0015, 0.5055, 0.5989], ["Si", 0.1667, 0.8363, 0.5992], ["Si", 0.0024, 0.0036, 0.6], ["Si", 0.1679, 0.3417, 0.601], ["Si", 0.3363, 0.6696, 0.6004], ["Si", 0.3352, 0.1709, 0.6007], ["Si", 0.4977, 0.502, 0.5996], ["Si", 0.6705, 0.8352, 0.6], ["Si", 0.5028, 0.004, 0.6], ["Si", 0.6715, 0.3425, 0.6037], ["Si", 0.8351, 0.6727, 0.5979], ["Si", 0.8366, 0.1702, 0.6007], ["C", 0.17, 0.6704, 0.5865], ["C", 0.3353, 0.004, 0.5867], ["C", 0.1688, 0.1726, 0.5878], ["C", 0.3341, 0.5039, 0.5859], ["C", 0.5033, 0.8367, 0.5873], ["C", 0.5027, 0.3365, 0.5876], ["C", 0.6657, 0.6678, 0.586], ["C", 0.835, 0.0023, 0.5866], ["C", 0.6689, 0.1731, 0.5881], ["C", 0.8344, 0.5039, 0.5866], ["C", 0.0022, 0.838, 0.5854], ["C", 0.0009, 0.3378, 0.5865], ["Si", 0.1673, 0.6671, 0.5451], ["Si", 0.3338, 0.001, 0.5452], ["Si", 0.1671, 0.168, 0.5457], ["Si", 0.3332, 0.5005, 0.545], ["Si", 0.5006, 0.8339, 0.5454], ["Si", 0.5008, 0.3335, 0.5457], ["Si", 0.6661, 0.6668, 0.5448], ["Si", 0.8334, 0.0003, 0.5453], ["Si", 0.6669, 0.1684, 0.546], ["Si", 0.8328, 0.4997, 0.5452], ["Si", 0.0005, 0.8343, 0.5446], ["Si", 0.0002, 0.334, 0.5453], ["C", 0.1667, 0.5, 0.5316], ["C", 0.3333, 0.8333, 0.5316], ["C", 0.1667, 1.0, 0.5316], ["C", 0.3333, 0.3333, 0.5316], ["C", 0.5, 0.6667, 0.5316], ["C", 0.5, 0.1667, 0.5316], ["C", 0.6667, 0.5, 0.5316], ["C", 0.8333, 0.8333, 0.5316], ["C", 0.6667, 1.0, 0.5316], ["C", 0.8333, 0.3333, 0.5316], ["C", 0.0, 0.6667, 0.5316], ["C", 0.0, 0.1667, 0.5316], ["Si", 0.1667, 0.5, 0.4901], ["Si", 0.3333, 0.8333, 0.4901], ["Si", 0.1667, 1.0, 0.4901], ["Si", 0.3333, 0.3333, 0.4901], ["Si", 0.5, 0.6667, 0.4901], ["Si", 0.5, 0.1667, 0.4901], ["Si", 0.6667, 0.5, 0.4901], ["Si", 0.8333, 0.8333, 0.4901], ["Si", 0.6667, 1.0, 0.4901], ["Si", 0.8333, 0.3333, 0.4901], ["Si", 0.0, 0.6667, 0.4901], ["Si", 0.0, 0.1667, 0.4901], ["C", 0.1667, 0.6667, 0.4763], ["C", 0.3333, 0.0, 0.4763], ["C", 0.1667, 0.1667, 0.4763], ["C", 0.3333, 0.5, 0.4763], ["C", 0.5, 0.8333, 0.4763], ["C", 0.5, 0.3333, 0.4763], ["C", 0.6667, 0.6667, 0.4763], ["C", 0.8333, 0.0, 0.4763], ["C", 0.6667, 0.1667, 0.4763], ["C", 0.8333, 0.5, 0.4763], ["C", 0.0, 0.8333, 0.4763], ["C", 0.0, 0.3333, 0.4763], ["Si", 0.1667, 0.6667, 0.4349], ["Si", 0.3333, 0.0, 0.4349], ["Si", 0.1667, 0.1667, 0.4349], ["Si", 0.3333, 0.5, 0.4349], ["Si", 0.5, 0.8333, 0.4349], ["Si", 0.5, 0.3333, 0.4349], ["Si", 0.6667, 0.6667, 0.4349], ["Si", 0.8333, 0.0, 0.4349], ["Si", 0.6667, 0.1667, 0.4349], ["Si", 0.8333, 0.5, 0.4349], ["Si", 0.0, 0.8333, 0.4349], ["Si", 0.0, 0.3333, 0.4349], ["C", 1.0, 0.5, 0.4213], ["C", 0.1667, 0.8333, 0.4213], ["C", 0.0, 0.0, 0.4213], ["C", 0.1667, 0.3333, 0.4213], ["C", 0.3333, 0.6667, 0.4213], ["C", 0.3333, 0.1667, 0.4213], ["C", 0.5, 0.5, 0.4213], ["C", 0.6667, 0.8333, 0.4213], ["C", 0.5, 1.0, 0.4213], ["C", 0.6667, 0.3333, 0.4213], ["C", 0.8333, 0.6667, 0.4213], ["C", 0.8333, 0.1667, 0.4213], ["Si", 1.0, 0.5, 0.3798], ["Si", 0.1667, 0.8333, 0.3798], ["Si", 0.0, 0.0, 0.3798], ["Si", 0.1667, 0.3333, 0.3798], ["Si", 0.3333, 0.6667, 0.3798], ["Si", 0.3333, 0.1667, 0.3798], ["Si", 0.5, 0.5, 0.3798], ["Si", 0.6667, 0.8333, 0.3798], ["Si", 0.5, 1.0, 0.3798], ["Si", 0.6667, 0.3333, 0.3798], ["Si", 0.8333, 0.6667, 0.3798], ["Si", 0.8333, 0.1667, 0.3798], ["C", 0.1667, 0.6667, 0.366], ["C", 0.3333, 0.0, 0.366], ["C", 0.1667, 0.1667, 0.366], ["C", 0.3333, 0.5, 0.366], ["C", 0.5, 0.8333, 0.366], ["C", 0.5, 0.3333, 0.366], ["C", 0.6667, 0.6667, 0.366], ["C", 0.8333, 0.0, 0.366], ["C", 0.6667, 0.1667, 0.366], ["C", 0.8333, 0.5, 0.366], ["C", 0.0, 0.8333, 0.366], ["C", 0.0, 0.3333, 0.366], ["H", 0.1667, 0.6667, 0.3425], ["H", 0.3333, 0.0, 0.3425], ["H", 0.1667, 0.1667, 0.3425], ["H", 0.3333, 0.5, 0.3425], ["H", 0.5, 0.8333, 0.3425], ["H", 0.5, 0.3333, 0.3425], ["H", 0.6667, 0.6667, 0.3425], ["H", 0.8333, 0.0, 0.3425], ["H", 0.6667, 0.1667, 0.3425], ["H", 0.8333, 0.5, 0.3425], ["H", 0.0, 0.8333, 0.3425], ["H", 0.0, 0.3333, 0.3425], ["Si", 0.0051, 0.5035, 0.9984], ["Si", 0.1741, 0.8338, 1.0], ["Si", 0.9991, 0.002, 0.0001], ["Si", 0.1613, 0.3298, 0.0005], ["Si", 0.3389, 0.6668, 0.9972], ["Si", 0.3252, 0.1625, 0.9999], ["Si", 0.5007, 0.4972, 0.999], ["Si", 0.6679, 0.838, 0.0007], ["Si", 0.5012, 0.0095, 0.9987], ["Si", 0.6743, 0.3415, 0.0004], ["Si", 0.8406, 0.6753, 0.9997], ["Si", 0.8319, 0.1684, 0.0001], ["C", 0.1721, 0.6663, 0.013], ["C", 0.3348, 0.0027, 0.0139], ["C", 0.164, 0.1673, 0.0143], ["C", 0.3336, 0.4983, 0.0125], ["C", 0.5003, 0.838, 0.0122], ["C", 0.4993, 0.331, 0.0127], ["C", 0.6673, 0.6683, 0.0128], ["C", 0.8334, 0.0024, 0.0139], ["C", 0.6682, 0.1712, 0.0137], ["C", 0.8395, 0.5073, 0.0135], ["C", 0.0059, 0.8379, 0.0137], ["C", 0.9986, 0.3346, 0.0135], ["Si", 0.1677, 0.6663, 0.0546], ["Si", 0.3338, 0.0005, 0.0551], ["Si", 0.1662, 0.1667, 0.0554], ["Si", 0.3334, 0.5, 0.0546], ["Si", 0.4993, 0.8341, 0.0545], ["Si", 0.4996, 0.3327, 0.0547], ["Si", 0.6667, 0.6667, 0.0548], ["Si", 0.8334, 0.0004, 0.0553], ["Si", 0.6667, 0.1673, 0.0551], ["Si", 0.8349, 0.5016, 0.055], ["Si", 0.0011, 0.8339, 0.055], ["Si", 0.9998, 0.3338, 0.0551], ["C", 0.1667, 0.5, 0.0688], ["C", 0.3333, 0.8333, 0.0688], ["C", 0.1667, 1.0, 0.0688], ["C", 0.3333, 0.3333, 0.0688], ["C", 0.5, 0.6667, 0.0688], ["C", 0.5, 0.1667, 0.0688], ["C", 0.6667, 0.5, 0.0688], ["C", 0.8333, 0.8333, 0.0688], ["C", 0.6667, 1.0, 0.0688], ["C", 0.8333, 0.3333, 0.0688], ["C", 0.0, 0.6667, 0.0688], ["C", 0.0, 0.1667, 0.0688], ["Si", 0.1667, 0.5, 0.1103], ["Si", 0.3333, 0.8333, 0.1103], ["Si", 0.1667, 1.0, 0.1103], ["Si", 0.3333, 0.3333, 0.1103], ["Si", 0.5, 0.6667, 0.1103], ["Si", 0.5, 0.1667, 0.1103], ["Si", 0.6667, 0.5, 0.1103], ["Si", 0.8333, 0.8333, 0.1103], ["Si", 0.6667, 1.0, 0.1103], ["Si", 0.8333, 0.3333, 0.1103], ["Si", 0.0, 0.6667, 0.1103], ["Si", 0.0, 0.1667, 0.1103], ["C", 0.1667, 0.6667, 0.1242], ["C", 0.3333, 0.0, 0.1242], ["C", 0.1667, 0.1667, 0.1242], ["C", 0.3333, 0.5, 0.1242], ["C", 0.5, 0.8333, 0.1242], ["C", 0.5, 0.3333, 0.1242], ["C", 0.6667, 0.6667, 0.1242], ["C", 0.8333, 0.0, 0.1242], ["C", 0.6667, 0.1667, 0.1242], ["C", 0.8333, 0.5, 0.1242], ["C", 0.0, 0.8333, 0.1242], ["C", 0.0, 0.3333, 0.1242], ["Si", 0.1667, 0.6667, 0.1655], ["Si", 0.3333, 0.0, 0.1655], ["Si", 0.1667, 0.1667, 0.1655], ["Si", 0.3333, 0.5, 0.1655], ["Si", 0.5, 0.8333, 0.1655], ["Si", 0.5, 0.3333, 0.1655], ["Si", 0.6667, 0.6667, 0.1655], ["Si", 0.8333, 0.0, 0.1655], ["Si", 0.6667, 0.1667, 0.1655], ["Si", 0.8333, 0.5, 0.1655], ["Si", 0.0, 0.8333, 0.1655], ["Si", 0.0, 0.3333, 0.1655], ["C", 1.0, 0.5, 0.1792], ["C", 0.1667, 0.8333, 0.1792], ["C", 0.0, 0.0, 0.1792], ["C", 0.1667, 0.3333, 0.1792], ["C", 0.3333, 0.6667, 0.1792], ["C", 0.3333, 0.1667, 0.1792], ["C", 0.5, 0.5, 0.1792], ["C", 0.6667, 0.8333, 0.1792], ["C", 0.5, 1.0, 0.1792], ["C", 0.6667, 0.3333, 0.1792], ["C", 0.8333, 0.6667, 0.1792], ["C", 0.8333, 0.1667, 0.1792], ["Si", 1.0, 0.5, 0.2207], ["Si", 0.1667, 0.8333, 0.2207], ["Si", 0.0, 0.0, 0.2207], ["Si", 0.1667, 0.3333, 0.2207], ["Si", 0.3333, 0.6667, 0.2207], ["Si", 0.3333, 0.1667, 0.2207], ["Si", 0.5, 0.5, 0.2207], ["Si", 0.6667, 0.8333, 0.2207], ["Si", 0.5, 1.0, 0.2207], ["Si", 0.6667, 0.3333, 0.2207], ["Si", 0.8333, 0.6667, 0.2207], ["Si", 0.8333, 0.1667, 0.2207], ["C", 0.1667, 0.6667, 0.2345], ["C", 0.3333, 0.0, 0.2345], ["C", 0.1667, 0.1667, 0.2345], ["C", 0.3333, 0.5, 0.2345], ["C", 0.5, 0.8333, 0.2345], ["C", 0.5, 0.3333, 0.2345], ["C", 0.6667, 0.6667, 0.2345], ["C", 0.8333, 0.0, 0.2345], ["C", 0.6667, 0.1667, 0.2345], ["C", 0.8333, 0.5, 0.2345], ["C", 0.0, 0.8333, 0.2345], ["C", 0.0, 0.3333, 0.2345], ["H", 0.1667, 0.6667, 0.2579], ["H", 0.3333, 0.0, 0.2579], ["H", 0.1667, 0.1667, 0.2579], ["H", 0.3333, 0.5, 0.2579], ["H", 0.5, 0.8333, 0.2579], ["H", 0.5, 0.3333, 0.2579], ["H", 0.6667, 0.6667, 0.2579], ["H", 0.8333, 0.0, 0.2579], ["H", 0.6667, 0.1667, 0.2579], ["H", 0.8333, 0.5, 0.2579], ["H", 0.0, 0.8333, 0.2579], ["H", 0.0, 0.3333, 0.2579], ["O", 0.4609, 0.5252, 0.7697], ["O", 0.9491, 0.1916, 0.8415], ["Zr", 0.1528, 0.503, 0.6651], ["O", 0.8889, 0.1136, 0.9081], ["Zr", 0.6054, 0.5494, 0.7345], ["O", 0.4323, 0.652, 0.8545], ["Zr", 0.1359, 0.8178, 0.8736], ["O", 0.3392, 0.6643, 0.6367], ["O", 0.794, 0.7157, 0.7431], ["O", 0.1947, 0.0114, 0.902], ["O", 0.833, 0.3971, 0.8406], ["Zr", 0.9766, 0.3692, 0.7302], ["O", 0.0539, 0.3242, 0.6897], ["N", 0.3699, 0.4032, 0.8971], ["Zr", 0.7156, 0.3969, 0.8772], ["Zr", 0.3766, 0.658, 0.7798], ["O", 0.8424, 0.6869, 0.6337], ["Zr", 0.9666, 0.3107, 0.9322], ["O", 0.4849, 0.4982, 0.6356], ["Zr", 0.8629, 0.5544, 0.6632], ["N", 0.7762, 0.2047, 0.7247], ["N", 0.6901, 0.5353, 0.907], ["La", 0.706, 0.1308, 0.6749], ["O", 0.4145, 0.8227, 0.8076], ["O", 0.5544, 0.8032, 0.7536], ["O", 0.3418, 0.1705, 0.6373], ["Zr", 0.4326, 0.8354, 0.7216], ["N", 0.8541, 0.2617, 0.7868], ["N", 0.5757, 0.3493, 0.7485], ["La", 0.8574, 0.9747, 0.8695], ["N", 0.019, 0.8911, 0.8487], ["La", 0.1849, 0.4589, 0.8622], ["Zr", 0.7672, 0.1957, 0.8267], ["La", 0.3097, 0.1744, 0.8639], ["O", 0.175, 0.0327, 0.7227], ["O", 0.9264, 0.9856, 0.7881], ["Zr", 0.6691, 0.2224, 0.7606], ["N", 0.067, 0.2429, 0.7439], ["Zr", 0.3093, 0.459, 0.9387], ["Zr", 0.8645, 0.5357, 0.9356], ["O", 0.5692, 0.1727, 0.8053], ["Zr", 0.0826, 0.9059, 0.9401], ["O", 0.1873, 0.5058, 0.7999], ["O", 0.267, 0.6815, 0.7476], ["La", 0.493, 0.2526, 0.935], ["O", 0.9969, 0.0017, 0.9644], ["O", 0.6467, 0.993, 0.8517], ["Zr", 0.4987, 0.3539, 0.6664], ["Zr", 0.5092, 0.6787, 0.6682], ["La", 0.8018, 0.959, 0.7443], ["O", 0.1544, 0.6645, 0.8494], ["N", 0.4835, 0.1607, 0.6866], ["Zr", 0.3317, 0.9823, 0.6608], ["N", 0.5029, 0.4899, 0.9605], ["N", 0.5965, 0.8677, 0.6924], ["O", 0.9977, 0.5305, 0.6928], ["Zr", 0.5442, 0.5683, 0.8783], ["O", 0.2774, 0.8535, 0.6962], ["O", 0.5296, 0.217, 0.8824], ["Zr", 0.3943, 0.1579, 0.7256], ["O", 0.952, 0.523, 0.7531], ["O", 0.998, 0.993, 0.6359], ["N", 0.85, 0.696, 0.9614], ["O", 0.3423, 0.8227, 0.8961], ["Zr", 0.1227, 0.1894, 0.7074], ["O", 0.4969, 0.999, 0.6366], ["Zr", 0.6683, 0.6708, 0.9416], ["O", 0.1686, 0.3663, 0.6363], ["N", 0.1911, 0.8342, 0.9625], ["O", 0.9373, 0.7503, 0.6854], ["Zr", 0.8593, 0.863, 0.665], ["La", 0.0588, 0.7517, 0.7291], ["O", 0.8261, 0.1655, 0.964], ["O", 0.2866, 0.3409, 0.8325], ["O", 0.6487, 0.7749, 0.9025], ["La", 0.6434, 0.9877, 0.9302], ["O", 0.9198, 0.0123, 0.6965], ["La", 0.4795, 0.3647, 0.8027], ["O", 0.1446, 0.316, 0.9635], ["O", 0.8414, 0.167, 0.6357], ["O", 0.6759, 0.821, 0.6364], ["N", 0.0288, 0.7132, 0.9111], ["O", 0.3308, 0.9617, 0.8442], ["Zr", 0.3705, 0.9883, 0.7951], ["O", 0.691, 0.3613, 0.9645], ["O", 0.1344, 0.8107, 0.7849], ["N", 0.1577, 0.4814, 0.9123], ["Zr", 0.0617, 0.9305, 0.8054], ["O", 0.0052, 0.5226, 0.6356], ["N", 0.3487, 0.6564, 0.959], ["Zr", 0.4318, 0.8429, 0.8547], ["O", 0.6723, 0.844, 0.964], ["O", 0.3276, 0.6084, 0.6924], ["La", 0.0052, 0.5569, 0.803], ["N", 0.2627, 0.1089, 0.7987], ["O", 0.6052, 0.4758, 0.8468], ["La", 0.0909, 0.249, 0.7955], ["O", 0.3468, 0.3087, 0.702], ["N", 0.4597, 0.0266, 0.7509], ["O", 0.1692, 0.8425, 0.6348], ["N", 0.8215, 0.3515, 0.9092], ["O", 0.3005, 0.148, 0.9641], ["N", 0.6847, 0.3707, 0.6422], ["Zr", 0.208, 0.6866, 0.9327], ["N", 0.0086, 0.5009, 0.9605], ["O", 0.5112, 0.0352, 0.9627], ["N", 0.612, 0.5646, 0.6878]]}, "structure_after_r2scan": {"lattice_angstrom": [[9.228, 5.328, 0.0], [-9.228, 5.328, 0.0], [0.0, 0.0, 45.638]], "sites_fractional": [["Si", 0.0004, 0.5022, 0.5989], ["Si", 0.1643, 0.8325, 0.5995], ["Si", 0.0006, 0.0004, 0.6004], ["Si", 0.1664, 0.3379, 0.601], ["Si", 0.3341, 0.6657, 0.6007], ["Si", 0.3328, 0.1669, 0.6009], ["Si", 0.496, 0.4983, 0.5998], ["Si", 0.6688, 0.832, 0.6003], ["Si", 0.5008, 0.9996, 0.6002], ["Si", 0.6694, 0.3384, 0.6041], ["Si", 0.8336, 0.6696, 0.598], ["Si", 0.8352, 0.1673, 0.6011], ["C", 0.1685, 0.6676, 0.5866], ["C", 0.3336, 0.0005, 0.5869], ["C", 0.167, 0.1691, 0.5879], ["C", 0.3327, 0.5007, 0.586], ["C", 0.5016, 0.8332, 0.5874], ["C", 0.5008, 0.3331, 0.5878], ["C", 0.6644, 0.665, 0.5862], ["C", 0.8337, 0.9996, 0.5869], ["C", 0.6671, 0.1693, 0.5883], ["C", 0.833, 0.501, 0.5868], ["C", 0.0007, 0.8353, 0.5856], ["C", 0.9995, 0.3347, 0.5866], ["Si", 0.1672, 0.6667, 0.5452], ["Si", 0.3335, 0.0004, 0.5454], ["Si", 0.1667, 0.1673, 0.5458], ["Si", 0.3329, 0.5, 0.5451], ["Si", 0.5004, 0.8331, 0.5455], ["Si", 0.5005, 0.3329, 0.5459], ["Si", 0.6659, 0.6663, 0.545], ["Si", 0.8332, 0.9997, 0.5455], ["Si", 0.6666, 0.1678, 0.5461], ["Si", 0.8326, 0.4992, 0.5453], ["Si", 0.0003, 0.8339, 0.5448], ["Si", 0.9999, 0.3335, 0.5453], ["C", 0.1667, 0.5, 0.5316], ["C", 0.3333, 0.8333, 0.5316], ["C", 0.1667, 1.0, 0.5316], ["C", 0.3333, 0.3333, 0.5316], ["C", 0.5, 0.6667, 0.5316], ["C", 0.5, 0.1667, 0.5316], ["C", 0.6667, 0.5, 0.5316], ["C", 0.8333, 0.8333, 0.5316], ["C", 0.6667, 1.0, 0.5316], ["C", 0.8333, 0.3333, 0.5316], ["C", 0.0, 0.6667, 0.5316], ["C", 0.0, 0.1667, 0.5316], ["Si", 0.1667, 0.5, 0.4901], ["Si", 0.3333, 0.8333, 0.4901], ["Si", 0.1667, 1.0, 0.4901], ["Si", 0.3333, 0.3333, 0.4901], ["Si", 0.5, 0.6667, 0.4901], ["Si", 0.5, 0.1667, 0.4901], ["Si", 0.6667, 0.5, 0.4901], ["Si", 0.8333, 0.8333, 0.4901], ["Si", 0.6667, 1.0, 0.4901], ["Si", 0.8333, 0.3333, 0.4901], ["Si", 0.0, 0.6667, 0.4901], ["Si", 0.0, 0.1667, 0.4901], ["C", 0.1667, 0.6667, 0.4763], ["C", 0.3333, 0.0, 0.4763], ["C", 0.1667, 0.1667, 0.4763], ["C", 0.3333, 0.5, 0.4763], ["C", 0.5, 0.8333, 0.4763], ["C", 0.5, 0.3333, 0.4763], ["C", 0.6667, 0.6667, 0.4763], ["C", 0.8333, 0.0, 0.4763], ["C", 0.6667, 0.1667, 0.4763], ["C", 0.8333, 0.5, 0.4763], ["C", 0.0, 0.8333, 0.4763], ["C", 0.0, 0.3333, 0.4763], ["Si", 0.1667, 0.6667, 0.4349], ["Si", 0.3333, 0.0, 0.4349], ["Si", 0.1667, 0.1667, 0.4349], ["Si", 0.3333, 0.5, 0.4349], ["Si", 0.5, 0.8333, 0.4349], ["Si", 0.5, 0.3333, 0.4349], ["Si", 0.6667, 0.6667, 0.4349], ["Si", 0.8333, 0.0, 0.4349], ["Si", 0.6667, 0.1667, 0.4349], ["Si", 0.8333, 0.5, 0.4349], ["Si", 0.0, 0.8333, 0.4349], ["Si", 0.0, 0.3333, 0.4349], ["C", 1.0, 0.5, 0.4213], ["C", 0.1667, 0.8333, 0.4213], ["C", 0.0, 0.0, 0.4213], ["C", 0.1667, 0.3333, 0.4213], ["C", 0.3333, 0.6667, 0.4213], ["C", 0.3333, 0.1667, 0.4213], ["C", 0.5, 0.5, 0.4213], ["C", 0.6667, 0.8333, 0.4213], ["C", 0.5, 1.0, 0.4213], ["C", 0.6667, 0.3333, 0.4213], ["C", 0.8333, 0.6667, 0.4213], ["C", 0.8333, 0.1667, 0.4213], ["Si", 1.0, 0.5, 0.3798], ["Si", 0.1667, 0.8333, 0.3798], ["Si", 0.0, 0.0, 0.3798], ["Si", 0.1667, 0.3333, 0.3798], ["Si", 0.3333, 0.6667, 0.3798], ["Si", 0.3333, 0.1667, 0.3798], ["Si", 0.5, 0.5, 0.3798], ["Si", 0.6667, 0.8333, 0.3798], ["Si", 0.5, 1.0, 0.3798], ["Si", 0.6667, 0.3333, 0.3798], ["Si", 0.8333, 0.6667, 0.3798], ["Si", 0.8333, 0.1667, 0.3798], ["C", 0.1667, 0.6667, 0.366], ["C", 0.3333, 0.0, 0.366], ["C", 0.1667, 0.1667, 0.366], ["C", 0.3333, 0.5, 0.366], ["C", 0.5, 0.8333, 0.366], ["C", 0.5, 0.3333, 0.366], ["C", 0.6667, 0.6667, 0.366], ["C", 0.8333, 0.0, 0.366], ["C", 0.6667, 0.1667, 0.366], ["C", 0.8333, 0.5, 0.366], ["C", 0.0, 0.8333, 0.366], ["C", 0.0, 0.3333, 0.366], ["H", 0.1667, 0.6667, 0.3425], ["H", 0.3333, 0.0, 0.3425], ["H", 0.1667, 0.1667, 0.3425], ["H", 0.3333, 0.5, 0.3425], ["H", 0.5, 0.8333, 0.3425], ["H", 0.5, 0.3333, 0.3425], ["H", 0.6667, 0.6667, 0.3425], ["H", 0.8333, 0.0, 0.3425], ["H", 0.6667, 0.1667, 0.3425], ["H", 0.8333, 0.5, 0.3425], ["H", 0.0, 0.8333, 0.3425], ["H", 0.0, 0.3333, 0.3425], ["Si", 0.0027, 0.4999, 0.9988], ["Si", 0.1722, 0.8314, 0.0001], ["Si", 0.9979, 0.9992, 0.0003], ["Si", 0.1597, 0.327, 0.0012], ["Si", 0.3364, 0.6645, 0.9977], ["Si", 0.324, 0.1599, 0.0004], ["Si", 0.4991, 0.4954, 0.9993], ["Si", 0.6663, 0.8355, 0.0006], ["Si", 0.4998, 0.0063, 0.9992], ["Si", 0.6715, 0.3377, 0.0009], ["Si", 0.8383, 0.6724, 0.9997], ["Si", 0.8299, 0.1649, 0.0006], ["C", 0.1698, 0.6639, 0.0133], ["C", 0.3335, 1.0, 0.0142], ["C", 0.1627, 0.1648, 0.0147], ["C", 0.3318, 0.4962, 0.0128], ["C", 0.4992, 0.8356, 0.0124], ["C", 0.4979, 0.3291, 0.013], ["C", 0.666, 0.6665, 0.013], ["C", 0.8321, 0.9996, 0.014], ["C", 0.6667, 0.1687, 0.0141], ["C", 0.8373, 0.5044, 0.0136], ["C", 0.004, 0.8352, 0.0138], ["C", 0.9969, 0.3317, 0.0139], ["Si", 0.1673, 0.6659, 0.0547], ["Si", 0.3335, 0.9999, 0.0552], ["Si", 0.1658, 0.1661, 0.0555], ["Si", 0.333, 0.4994, 0.0547], ["Si", 0.4992, 0.8337, 0.0545], ["Si", 0.4993, 0.3323, 0.0548], ["Si", 0.6665, 0.6664, 0.0548], ["Si", 0.8331, 0.9999, 0.0553], ["Si", 0.6664, 0.1668, 0.0552], ["Si", 0.8346, 0.5012, 0.055], ["Si", 0.0008, 0.8334, 0.055], ["Si", 0.9992, 0.3332, 0.0552], ["C", 0.1667, 0.5, 0.0688], ["C", 0.3333, 0.8333, 0.0688], ["C", 0.1667, 1.0, 0.0688], ["C", 0.3333, 0.3333, 0.0688], ["C", 0.5, 0.6667, 0.0688], ["C", 0.5, 0.1667, 0.0688], ["C", 0.6667, 0.5, 0.0688], ["C", 0.8333, 0.8333, 0.0688], ["C", 0.6667, 1.0, 0.0688], ["C", 0.8333, 0.3333, 0.0688], ["C", 0.0, 0.6667, 0.0688], ["C", 0.0, 0.1667, 0.0688], ["Si", 0.1667, 0.5, 0.1103], ["Si", 0.3333, 0.8333, 0.1103], ["Si", 0.1667, 1.0, 0.1103], ["Si", 0.3333, 0.3333, 0.1103], ["Si", 0.5, 0.6667, 0.1103], ["Si", 0.5, 0.1667, 0.1103], ["Si", 0.6667, 0.5, 0.1103], ["Si", 0.8333, 0.8333, 0.1103], ["Si", 0.6667, 1.0, 0.1103], ["Si", 0.8333, 0.3333, 0.1103], ["Si", 0.0, 0.6667, 0.1103], ["Si", 0.0, 0.1667, 0.1103], ["C", 0.1667, 0.6667, 0.1242], ["C", 0.3333, 0.0, 0.1242], ["C", 0.1667, 0.1667, 0.1242], ["C", 0.3333, 0.5, 0.1242], ["C", 0.5, 0.8333, 0.1242], ["C", 0.5, 0.3333, 0.1242], ["C", 0.6667, 0.6667, 0.1242], ["C", 0.8333, 0.0, 0.1242], ["C", 0.6667, 0.1667, 0.1242], ["C", 0.8333, 0.5, 0.1242], ["C", 0.0, 0.8333, 0.1242], ["C", 0.0, 0.3333, 0.1242], ["Si", 0.1667, 0.6667, 0.1655], ["Si", 0.3333, 0.0, 0.1655], ["Si", 0.1667, 0.1667, 0.1655], ["Si", 0.3333, 0.5, 0.1655], ["Si", 0.5, 0.8333, 0.1655], ["Si", 0.5, 0.3333, 0.1655], ["Si", 0.6667, 0.6667, 0.1655], ["Si", 0.8333, 0.0, 0.1655], ["Si", 0.6667, 0.1667, 0.1655], ["Si", 0.8333, 0.5, 0.1655], ["Si", 0.0, 0.8333, 0.1655], ["Si", 0.0, 0.3333, 0.1655], ["C", 1.0, 0.5, 0.1792], ["C", 0.1667, 0.8333, 0.1792], ["C", 0.0, 0.0, 0.1792], ["C", 0.1667, 0.3333, 0.1792], ["C", 0.3333, 0.6667, 0.1792], ["C", 0.3333, 0.1667, 0.1792], ["C", 0.5, 0.5, 0.1792], ["C", 0.6667, 0.8333, 0.1792], ["C", 0.5, 1.0, 0.1792], ["C", 0.6667, 0.3333, 0.1792], ["C", 0.8333, 0.6667, 0.1792], ["C", 0.8333, 0.1667, 0.1792], ["Si", 1.0, 0.5, 0.2207], ["Si", 0.1667, 0.8333, 0.2207], ["Si", 0.0, 0.0, 0.2207], ["Si", 0.1667, 0.3333, 0.2207], ["Si", 0.3333, 0.6667, 0.2207], ["Si", 0.3333, 0.1667, 0.2207], ["Si", 0.5, 0.5, 0.2207], ["Si", 0.6667, 0.8333, 0.2207], ["Si", 0.5, 1.0, 0.2207], ["Si", 0.6667, 0.3333, 0.2207], ["Si", 0.8333, 0.6667, 0.2207], ["Si", 0.8333, 0.1667, 0.2207], ["C", 0.1667, 0.6667, 0.2345], ["C", 0.3333, 0.0, 0.2345], ["C", 0.1667, 0.1667, 0.2345], ["C", 0.3333, 0.5, 0.2345], ["C", 0.5, 0.8333, 0.2345], ["C", 0.5, 0.3333, 0.2345], ["C", 0.6667, 0.6667, 0.2345], ["C", 0.8333, 0.0, 0.2345], ["C", 0.6667, 0.1667, 0.2345], ["C", 0.8333, 0.5, 0.2345], ["C", 0.0, 0.8333, 0.2345], ["C", 0.0, 0.3333, 0.2345], ["H", 0.1667, 0.6667, 0.2579], ["H", 0.3333, 0.0, 0.2579], ["H", 0.1667, 0.1667, 0.2579], ["H", 0.3333, 0.5, 0.2579], ["H", 0.5, 0.8333, 0.2579], ["H", 0.5, 0.3333, 0.2579], ["H", 0.6667, 0.6667, 0.2579], ["H", 0.8333, 0.0, 0.2579], ["H", 0.6667, 0.1667, 0.2579], ["H", 0.8333, 0.5, 0.2579], ["H", 0.0, 0.8333, 0.2579], ["H", 0.0, 0.3333, 0.2579], ["O", 0.4453, 0.5029, 0.7705], ["O", 0.9372, 0.1774, 0.8426], ["Zr", 0.1489, 0.4931, 0.6646], ["O", 0.8801, 0.1016, 0.9089], ["Zr", 0.5902, 0.5268, 0.7353], ["O", 0.4204, 0.6313, 0.8549], ["Zr", 0.1227, 0.7989, 0.8733], ["O", 0.3347, 0.6579, 0.6371], ["O", 0.779, 0.6916, 0.7448], ["O", 0.1811, 0.9973, 0.901], ["O", 0.8203, 0.3791, 0.8404], ["Zr", 0.9698, 0.3556, 0.7293], ["O", 0.0544, 0.3157, 0.6899], ["N", 0.3657, 0.3884, 0.8988], ["Zr", 0.7106, 0.3817, 0.878], ["Zr", 0.3604, 0.6352, 0.7796], ["O", 0.8393, 0.6813, 0.634], ["Zr", 0.9624, 0.2991, 0.9328], ["O", 0.4834, 0.493, 0.6358], ["Zr", 0.8593, 0.5454, 0.6628], ["N", 0.7695, 0.1902, 0.7245], ["N", 0.6821, 0.5204, 0.9078], ["La", 0.6987, 0.1133, 0.6746], ["O", 0.4, 0.8001, 0.8076], ["O", 0.5398, 0.7807, 0.7539], ["O", 0.3369, 0.1628, 0.6375], ["Zr", 0.4211, 0.8105, 0.721], ["N", 0.8368, 0.2333, 0.7879], ["N", 0.5634, 0.3291, 0.7501], ["La", 0.8484, 0.9593, 0.8703], ["N", 1.0, 0.864, 0.8481], ["La", 0.1727, 0.4377, 0.8626], ["Zr", 0.7518, 0.175, 0.8277], ["La", 0.3092, 0.1574, 0.864], ["O", 0.1665, 0.0179, 0.7242], ["O", 0.9122, 0.9643, 0.7876], ["Zr", 0.6603, 0.202, 0.7605], ["N", 0.061, 0.2321, 0.7444], ["Zr", 0.3053, 0.4534, 0.9395], ["Zr", 0.8592, 0.525, 0.9368], ["O", 0.5539, 0.1519, 0.806], ["Zr", 0.0752, 0.8954, 0.9402], ["O", 0.1735, 0.4843, 0.8007], ["O", 0.2514, 0.658, 0.7471], ["La", 0.4874, 0.2543, 0.9354], ["O", 0.995, 0.9953, 0.9646], ["O", 0.6345, 0.9723, 0.8524], ["Zr", 0.4933, 0.3424, 0.6662], ["Zr", 0.5059, 0.6658, 0.6681], ["La", 0.7877, 0.9343, 0.7433], ["O", 0.1393, 0.6427, 0.85], ["N", 0.4811, 0.1513, 0.6863], ["Zr", 0.3278, 0.9753, 0.6605], ["N", 0.5004, 0.4886, 0.9611], ["N", 0.5937, 0.8516, 0.6935], ["O", 0.9922, 0.5195, 0.6929], ["Zr", 0.5348, 0.55, 0.8785], ["O", 0.2771, 0.852, 0.697], ["O", 0.5283, 0.1983, 0.8847], ["Zr", 0.3859, 0.1357, 0.7254], ["O", 0.9359, 0.4999, 0.7534], ["O", 0.9969, 0.9891, 0.6364], ["N", 0.847, 0.691, 0.9614], ["O", 0.3345, 0.8073, 0.896], ["Zr", 0.1181, 0.1774, 0.7082], ["O", 0.4926, 0.9899, 0.6367], ["Zr", 0.6664, 0.6656, 0.9412], ["O", 0.1673, 0.3587, 0.6364], ["N", 0.1857, 0.8275, 0.9627], ["O", 0.9253, 0.7358, 0.6863], ["Zr", 0.8557, 0.8541, 0.6644], ["La", 0.0474, 0.7318, 0.7295], ["O", 0.8213, 0.1593, 0.9646], ["O", 0.2701, 0.3157, 0.8334], ["O", 0.6417, 0.7622, 0.9021], ["La", 0.6336, 0.9804, 0.9302], ["O", 0.9149, 0.9998, 0.6967], ["La", 0.4641, 0.341, 0.8027], ["O", 0.1415, 0.3118, 0.9645], ["O", 0.8411, 0.1656, 0.6361], ["O", 0.6738, 0.8186, 0.6369], ["N", 0.0238, 0.7029, 0.9117], ["O", 0.3187, 0.9411, 0.8444], ["Zr", 0.3583, 0.9676, 0.7953], ["O", 0.6861, 0.3562, 0.965], ["O", 0.1178, 0.7865, 0.7847], ["N", 0.1537, 0.4706, 0.9131], ["Zr", 0.046, 0.9073, 0.8049], ["O", 0.0025, 0.515, 0.6356], ["N", 0.3425, 0.6514, 0.9596], ["Zr", 0.4199, 0.8214, 0.8548], ["O", 0.6671, 0.8376, 0.964], ["O", 0.3254, 0.6006, 0.6926], ["La", 0.9919, 0.5357, 0.8036], ["N", 0.2482, 0.0855, 0.7999], ["O", 0.5853, 0.4452, 0.8477], ["La", 0.0744, 0.2254, 0.7961], ["O", 0.3426, 0.2938, 0.7034], ["N", 0.452, 0.0076, 0.7514], ["O", 0.1633, 0.8342, 0.6352], ["N", 0.821, 0.345, 0.91], ["O", 0.2987, 0.1441, 0.9648], ["N", 0.6806, 0.3633, 0.6427], ["Zr", 0.2007, 0.6761, 0.9329], ["N", 0.0057, 0.4949, 0.9609], ["O", 0.5085, 0.0288, 0.9632], ["N", 0.6044, 0.5486, 0.6884]]}, "definitions": "The barrier for holes is the channel's valence edge less the insulator's, and that for electrons is the insulator's conduction edge less the channel's. By our own rule, the glass's valence edge passes over one filled level for every 20 anions, which in oxides usually puts it 0.2 to 0.7 eV under the highest, and with nitrogen can put it further. Its conduction edge passes over up to as many empty levels that are spread over fewer than ten atoms.", "run_times": ["r²SCAN and HSE06 on the channel's crystal (8 atoms): 8 s on 16 vCPUs (Intel Xeon).", "melt, quench and vibrations of the glass with PET-MAD, 6 runs (97 atoms): 1,765 to 2,330 s each on 4 vCPUs (AMD EPYC).", "r²SCAN relaxation of the glass in the DFT code, 6 runs (97 atoms): 179 to 598 s each on 16 vCPUs (AMD EPYC).", "levels of the glass in the DFT code, once with HSE06 and twice with dielectric-dependent PBE0, 6 runs (97 atoms): 242 to 508 s each on 16 vCPUs (AMD EPYC, Intel Xeon).", "melt and quench of the insulator on the channel with PET-MAD, 10 runs (275 atoms): 954 to 1,276 s each on 16 vCPUs (AMD EPYC).", "r²SCAN relaxation of the stack in the DFT code, 10 runs (371 atoms): 289 to 751 s each on 16 vCPUs (Intel Xeon)."]}